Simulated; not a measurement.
{"formula": "ScPO4", "space_group": "I4_1/amd", "property": "Seebeck coefficient against doping and temperature", "of": {"carriers": "electrons"}, "method": {"name": "Boltzmann equation at a constant relaxation time, on r²SCAN's bands with spin–orbit coupling", "program": "The DFT code and BoltzTraP2 26.3.1", "known_error": "In our only tests with gaps over 1 eV in r²SCAN, on three oxides and TiCoSb, whose gaps reach 2.2 eV, it fell short of all 14 measured coefficients, typically by a third."}, "notes": ["BoltzTraP2 interpolated the bands from 112 k-points that symmetry leaves distinct, and misses further points near the edges by about 1 meV.", "Each mass is that of one parabolic band with as many electrons and the same conductivity or Seebeck coefficient.", "The values without an axis are for grains of all orientations side by side.", "While one sign of carrier conducts, the coefficient depends on how the relaxation time changes with energy, and not on its length. The second set of values has scattering in proportion to the density of states, which in doped crystals missed measurements by more, nearly always falling short, and sometimes had the wrong sign.", "Doping only moves the Fermi level in the static crystal's bands, which is crude at 10²¹ per cm³. Phonon drag and polarons are left out, and whether the crystal can be so doped or so heated isn't calculated.", "The remaining notes are on the crystal's structure and ground state.", "The gap in r²SCAN is typically 20 to 30% too narrow, by our tests."], "caution": "Some of these results are doubtful; see the notes after them.", "structure": {"origin_choice": 2, "cell": {"a": 6.591, "c": 5.793}, "sites": [["Sc", "4a", 0, 0.75, 0.125], ["P", "4b", 0, 0.25, 0.375], ["O", "16h", 0, 0.0698, 0.2065]], "relaxed_in": "r²SCAN", "starting_structure": "a measured one from the Crystallography Open Database"}, "values": {"net_doping_per_cm3": [1e+18, 1e+19, 1e+20, 1e+21], "seebeck_coefficient_microvolt_per_K": {"300 K": [-820, -622, -423, -224], "600 K": [-864, -666, -467, -267], "900 K": [-883, -685, -486, -286]}, "seebeck_coefficient_with_scattering_by_density_of_states_microvolt_per_K": {"300 K": [-805, -607, -408, -208], "600 K": [-854, -656, -457, -258], "900 K": [-888, -690, -492, -294]}, "seebeck_coefficient_by_axis_microvolt_per_K": {"a": {"300 K": [-820, -621, -423, -223], "600 K": [-862, -663, -465, -265], "900 K": [-880, -682, -483, -283]}, "c": {"300 K": [-831, -632, -434, -238], "600 K": [-894, -696, -497, -299], "900 K": [-916, -718, -519, -320]}}, "conductivity_over_relaxation_time_1e18_per_ohm_m_s": {"300 K": [0.0065, 0.065, 0.65, 6.5], "600 K": [0.0055, 0.055, 0.55, 5.4], "900 K": [0.0045, 0.045, 0.45, 4.4]}, "conductivity_over_relaxation_time_by_axis_1e18_per_ohm_m_s": {"a": {"300 K": [0.0091, 0.091, 0.91, 9.1], "600 K": [0.0076, 0.076, 0.76, 7.4], "900 K": [0.0062, 0.062, 0.62, 6.0]}, "c": {"300 K": [0.0012, 0.012, 0.12, 1.2], "600 K": [0.0012, 0.012, 0.12, 1.2], "900 K": [0.0011, 0.011, 0.11, 1.1]}}, "fermi_level_above_the_conduction_band_bottom_eV": {"300 K": [-0.19, -0.13, -0.08, -0.01], "600 K": [-0.43, -0.31, -0.19, -0.07], "900 K": [-0.68, -0.5, -0.32, -0.14]}, "conductivity_mass_in_electron_masses": {"300 K": [4.3, 4.3, 4.3, 4.3], "600 K": [5.1, 5.1, 5.1, 5.3], "900 K": [6.3, 6.3, 6.3, 6.4]}, "seebeck_mass_in_electron_masses": {"300 K": [13, 13, 12, 12], "600 K": [8.8, 8.8, 8.8, 8.4], "900 K": [6.8, 6.8, 6.8, 6.6]}, "highest_power_factor_over_relaxation_time_1e10_W_per_m_K2_s": {"300 K": 32, "600 K": 38, "900 K": 36}, "doping_at_that_power_factor_per_cm3": {"300 K": 1e+21, "600 K": 1e+21, "900 K": 1e+21}, "seebeck_coefficient_at_that_power_factor_microvolt_per_K": {"300 K": -224, "600 K": -267, "900 K": -286}, "gap_of_these_bands_eV": 5.19}, "ground_state": {"method": "r²SCAN", "program": "dft", "energy_above_hull_meV_per_atom": 0, "magnetic_order": "none"}, "notes_on_the_results": {"notes": ["The bands have a gap of 5.19 eV, against a gap of 5.19 eV without spin–orbit coupling.", "Within 0.3 eV of their bottom, the conduction bands have minima at the zone-boundary point k = (0.5, 0.5, 0) (one valley) and at the zone-boundary point k = (0.5, 0.5, 0) (2 valleys, 0.01 eV higher). Here k is in the reciprocal axes of the conventional cell. Valleys with a barrier of under 15 meV between them count as one.", "The highest power factor is sought among the dopings of 10¹⁷ to 10²¹ per cm³ that give the coefficient the carriers' own sign, and leave the Fermi level within 0.5 eV of the gap. At 300, 600 and 900 K it is still rising at one of those limits."]}, "run_times": {"this_property": ["r²SCAN+SOC single point with band energies, 2 runs (12 atoms, 72 k-points): 10 s (bands at 40 k-points) and 15 s (bands at 102 k-points) on 16 vCPUs (AMD EPYC).", "r²SCAN+SOC single point with band energies (12 atoms, 72 k-points, bands at 10 k-points): 11 s on 4 vCPUs (AMD EPYC).", "BoltzTraP2, band interpolation and Boltzmann transport (12 atoms, 14 bands, 112 irreducible k-points): 10 s on 4 vCPUs (AMD EPYC).", "BoltzTraP2, band interpolation and search for valleys (12 atoms, 14 bands, 112 irreducible k-points): 3 s on 4 vCPUs (AMD EPYC).", "Together these used 8.3 vCPU-minutes."]}}